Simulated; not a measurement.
{"material": "amorphous Ni₅₀Ta₅₀", "nominal_atomic_percent": {"Ni": 50.0, "Ta": 50.0}, "how_its_cells_were_made": "The learned potential PET-MAD-S 1.6 cooled 6 melts of about 100 atoms (starting temperature 2200 to 2400 K) at 18 to 19 K/ps, with its pressure corrected to DFT's, to 45% of their starting temperature, and then to 300 K in a few ps. VASP, in r²SCAN at one k-point, without spin, then relaxed each glass's atoms and volume at 0 K. So fast a quench leaves more disorder than a real glass has, and the composition may really crystallise or unmix.", "cell": "Number 4 of 6. One cell's values scatter about the glass's.", "atoms_in_the_cell": {"Ni": 50, "Ta": 50}, "structure": {"method": "A learned potential's quench, relaxed in r²SCAN by VASP.", "cubic_cell_side_angstrom": 11.28, "positions_angstrom": {"Ni": [[8.9, 6.62, 3.05], [5.01, 3.08, 0.13], [10.71, 5.49, 8.75], [4.57, 9.65, 1.93], [7.74, 9.25, 8.89], [7.85, 8.37, 11.01], [1.17, 4.08, 3.02], [0.45, 9.6, 7.82], [3.18, 2.59, 3.85], [0.05, 10.77, 3.78], [3.28, 6.1, 6.76], [1.43, 4.5, 7.54], [0.55, 10.4, 1.44], [5.4, 9.04, 7.77], [2.75, 7.5, 4.92], [1.25, 9.38, 5.38], [7.64, 9.08, 6.55], [9.42, 7.49, 7.69], [9.55, 7.31, 0.82], [5.92, 1.38, 9.93], [4.71, 0.41, 3.48], [8.62, 6.16, 9.94], [4.58, 7.5, 3.21], [0.35, 10.19, 10.28], [3.6, 4.48, 8.43], [7.43, 3.53, 5.2], [9.68, 2.95, 6.13], [6.5, 2.67, 7.51], [8.87, 10.71, 4.23], [4.14, 0.01, 6.66], [4.01, 10.76, 9.07], [9.38, 3.83, 10.2], [9.95, 1.75, 4.09], [8.35, 3.26, 2.67], [0.88, 1.64, 2.91], [3.89, 9.57, 4.69], [1.2, 1.17, 0.42], [9.74, 9.76, 0.3], [3.41, 1.33, 10.64], [10.97, 5.78, 2.07], [1.71, 5.1, 0.65], [2.8, 0.36, 2.1], [7.63, 8.49, 4.1], [6.13, 6.59, 10.76], [1.58, 5.35, 5.15], [2.09, 8.65, 9.47], [3.84, 5.07, 10.64], [10.88, 5.59, 11.03], [2.15, 1.6, 6.84], [3.24, 3.61, 6.25]], "Ta": [[1.04, 7.28, 7.05], [6.71, 5.54, 3.72], [5.0, 5.39, 1.51], [10.77, 3.37, 1.15], [1.6, 0.43, 8.85], [3.66, 7.57, 0.48], [5.71, 4.91, 6.74], [5.36, 7.5, 5.69], [10.62, 5.42, 6.33], [0.17, 7.22, 4.12], [6.98, 7.01, 8.24], [10.37, 1.25, 10.49], [0.85, 2.94, 5.23], [6.4, 11.23, 7.92], [2.34, 6.26, 2.65], [10.51, 8.02, 9.74], [4.15, 2.16, 8.33], [11.0, 2.78, 8.11], [4.02, 5.05, 4.44], [7.73, 2.37, 0.43], [7.29, 1.27, 3.45], [6.63, 7.73, 1.77], [11.13, 0.35, 6.12], [2.78, 2.93, 1.4], [8.17, 6.52, 5.63], [8.46, 4.58, 7.75], [7.84, 11.03, 10.66], [2.19, 9.14, 2.92], [4.33, 6.92, 8.86], [9.9, 4.46, 3.93], [8.13, 5.18, 0.92], [0.79, 7.86, 0.79], [1.67, 3.25, 10.06], [6.19, 10.36, 4.99], [3.02, 9.12, 7.13], [2.39, 0.35, 4.71], [8.21, 0.98, 6.12], [5.24, 1.97, 5.46], [9.82, 0.65, 1.92], [5.25, 0.64, 0.98], [5.61, 3.1, 2.65], [8.32, 1.95, 8.87], [10.01, 8.95, 5.69], [2.72, 10.21, 0.08], [5.51, 9.32, 10.48], [9.86, 8.97, 2.66], [7.31, 10.27, 2.0], [6.39, 4.31, 9.72], [1.7, 6.21, 9.66], [9.54, 10.71, 8.2]]}}, "density": {"method": "The volume that VASP's r²SCAN gave after the learned potential's quench.", "known_error": "Against 31 measured amorphous metals it was 3% high on average, and its root-mean-square error in a change was 9%.", "g_per_cm3": 13.9}, "resistivity": {"method": "Calculated by the Kubo–Greenwood formula, in r²SCAN without spin, by our plane-wave PAW DFT code, at 500 eV on a shifted 3×3×3 mesh. The formula's delta function is broadened to a half-width of 0.1 eV at 1/e of its height. The conductivity is averaged over the axes. The structure is VASP's relaxed one, with no thermal motion, so the temperature enters only by the Fermi function. Spin–orbit coupling, localisation beyond the cell, and a real sample's impurities, voids and surfaces are left out.", "known_error": "It narrowly missed our bar on 93 measured amorphous metals with under 40% of Mn, Fe and Co. It was about 10% low on average, and the root-mean-square error of the logarithm was 26% (32% among films), against 53% for one constant. By a split made afterwards, the 71 that are based on transition metals give 21% against 28%, with 83% of clearly different pairs in the right order, where our bar is 85%. All ten that measure over 300 µΩ cm came out at 0.4 to 0.7 of that. Only one of the 93 held nitrogen, and none was a boride or phosphide of an early transition metal.", "cautions": ["Some of these results are doubtful; see the notes after them."], "at_300_k_microohm_cm": 160.0, "at_other_broadenings_microohm_cm": {"0.05 eV": 167.0, "0.2 eV": 156.0, "0.4 eV": 150.0}, "notes_on_the_results": {"cautions": ["In this cell, the program found no broadening at which the conductivity is level at 300 K.", "Among the checked alloys that were calculated at 100 to 200 µΩ cm, one constant did as well as this method (22%), so a small difference from another such alloy may not be real."]}}, "density_of_states": {"method": "Our sums over the same levels, in r²SCAN without spin, by our plane-wave PAW DFT code, each broadened by exp(−x²/s²) with s = 0.15 eV, and counting both spins.", "known_error": "It wasn't checked against measurements. A measured Sommerfeld coefficient is larger than the bare one, by the electrons' coupling to vibrations and spins.", "at_the_fermi_level_per_ev_and_atom": 0.79}, "run_times": ["r²SCAN ground state and Kubo–Greenwood sums in our DFT code (100 atoms): 367 s on 16 vCPUs (AMD EPYC)."]}